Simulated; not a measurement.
{"formula": "Y6NiTe2", "space_group": "P-62m", "property": "relaxed structure and formation energy", "method": {"name": "r²SCAN+rVV10", "program": "dft", "known_error": "On compounds with a large volume per atom in our tests, it missed measured formation enthalpies by 0.06 eV per atom and volumes by 1.7% on average. Its competing phases and elements may have used any of our builds. Put on one zero, their energies agreed within 0.13 meV per atom in nine of ten, but about one magnetic run in fifty ended in another state."}, "notes": ["A learned potential took the relaxation's first steps, and DFT finished it. No distortion of lower symmetry was looked for, except any that an order of spins or orbitals brings, so the crystal may be unstable against one.", "The values with spin–orbit coupling rest on a further run, with no atom moved and the spins started along c. All the others leave it out.", "The hull is built from a list of measured and predicted phases of these elements, in the same method. Most of those were relaxed by a learned potential and then loosely by DFT, which in a few left the potential's cell as it was.", "In our tests the cohesive energies of 22 transition metals missed by 0.4 eV per atom on average, and a compound carries its elements' errors in proportion.", "The states at the Fermi level are averaged over about 0.1 eV.", "A label such as Y1 counts that element's sites, in the structure's order.", "Our list of phases has no other structure of this formula, so none was compared."], "caution": "Some of these results are doubtful; see the notes after them.", "structure": {"cell": {"a": 8.362, "c": 3.929}, "sites": [["Y", "3f", 0.4036, 0, 0], ["Y", "3g", 0.763, 0, 0.5], ["Ni", "1a", 0, 0, 0], ["Te", "2d", "1/3", "2/3", 0.5]], "relaxed_in": "r²SCAN+rVV10", "before_relaxation": {"source": "a calculated one from the Alexandria database", "space_group": "P-62m", "cell": {"a": 8.427, "c": 3.929}, "sites": [["Y", "3f", 0.4027, 0, 0], ["Y", "3g", 0.7609, 0, 0.5], ["Ni", "1a", 0, 0, 0], ["Te", "2d", "1/3", "2/3", 0.5]]}}, "values": {"formation_energy_eV_per_atom": -0.798, "energy_above_hull_meV_per_atom": 16, "cohesive_energy_eV_per_atom": 4.8, "band_gap_eV": 0.0, "states_at_fermi_level_per_eV_per_atom": 0.69, "unenhanced_sommerfeld_coefficient_mJ_per_K2_per_mol_of_atoms": 1.62, "density_g_per_cm3": 5.91, "volume_Å3_per_atom": 26.44, "magnetic_order": "antiferromagnetic", "kind_of_order_is_decided_in_this_method": false, "net_moment_μB_per_formula_unit": 0.0, "formation_energy_with_spin_orbit_eV_per_atom": -0.794, "band_gap_with_spin_orbit_eV": 0.0, "states_at_fermi_level_with_spin_orbit_per_eV_per_atom": 0.69, "dimensions_of_bonding": 3, "is_polar": false, "nearest_neighbours_Å": {"Y–Ni": 2.79, "Y–Te": 3.21}, "neighbours": {"Y1": "4 Te at 3.21 Å, 1 Ni at 3.38 Å and 6 Y (4 at 3.53 and 2 at 3.59 Å)", "Y2": "2 Ni at 2.79 Å (89° apart), 2 Te at 3.27 Å and 8 Y (2 at 3.43, 4 at 3.53 and 2 at 3.59 Å)", "Ni": "9 Y (6 at 2.79 and 3 at 3.38 Å)", "Te": "9 Y (6 at 3.21 and 3 at 3.27 Å)"}, "shortest_distances_of_other_pairs_Å": {"Ni–Ni": 3.93}, "lowest_mixture_of_other_formulas": [{"formula": "Y7Ni2Te2", "space_group": "Imm2", "share_of_atoms": 0.458, "formation_energy_eV_per_atom": -0.741, "structure_is_by_analogy": true}, {"formula": "Y6NiTe5", "space_group": "C2/m", "share_of_atoms": 0.333, "formation_energy_eV_per_atom": -1.422, "structure_is_by_analogy": true}, {"formula": "Y", "share_of_atoms": 0.208}], "energy_above_that_mixture_meV_per_atom": 16}, "notes_on_the_results": {"notes": ["Through its 4 Te, Y1 shares edges with 8 Y, and corners with 16 Y (Y–Te–Y 66 to 142°). Through its 2 Te, Y2 shares edges with 2 Y, and corners with 12 Y (Y–Te–Y 66 to 142°). That count leaves out Ni.", "The formation energy is relative to hcp Y (ferromagnetic in r²SCAN+rVV10, unlike the real metal; the moments lower that metal by about 40 meV per Y atom), ferromagnetic fcc Ni and trigonal Te.", "The relaxed crystal is itself among the listed phases, one built by analogy with a form of Sc₆NiTe₂.", "The magnetic order is undecided, since the lowest states are too close to rank with confidence. DFT often gives a metal weak moments that the real one lacks, so this one's may not be real.", "In its magnetic order, a distortion strains the crystal by up to 0.3% and shifts atoms by up to 0.02 Å, which is averaged out in the structure that is given. Before that averaging, 2/3 of Y1 has 4 Te at 3.21 Å and 1/3 has 4 Te at 3.23 Å."]}, "run_times": {"relaxation_and_ground_state": ["The learned potential PET-OMat, first guess at the structure, which DFT may not use (9 atoms): 8 s on 4 vCPUs (AMD EPYC).", "r²SCAN+rVV10 single point, 3 runs (9 atoms): from 14 s (250 k-points, light settings) to 32 s (250 k-points, spin-polarised, light settings) on 4 vCPUs (AMD EPYC), summing to 68 s.", "r²SCAN+rVV10 single point, 9 runs (spin-polarised): from 15 s (9 atoms, 360 k-points, light settings) to 78 s (18 atoms, 180 k-points, light settings) on 16 vCPUs (AMD EPYC), summing to 6.4 min.", "r²SCAN+rVV10 relaxation, 2 runs (spin-polarised): 31 s (9 atoms, 250 k-points, 6 steps) and 56 s (18 atoms, 84 k-points, 5 steps) on 16 vCPUs (AMD EPYC).", "r²SCAN+rVV10 single point with band energies (18 atoms, 234 k-points, bands at 112 k-points, spin-polarised): 2.7 min on 16 vCPUs (AMD EPYC).", "r²SCAN+rVV10 single point with density of states (18 atoms, 42 k-points, 336-point k-mesh for the density of states, spin-polarised): 49 s on 16 vCPUs (AMD EPYC).", "r²SCAN+rVV10+SOC single point with density of states (18 atoms, 42 k-points, 336-point k-mesh for the density of states): 2.3 min on 16 vCPUs (AMD EPYC).", "Together these used 3.7 vCPU-hours."]}}